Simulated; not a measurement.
{"formula": "Ce8CoGa3", "space_group": "P6_3mc", "property": "electric field gradients and quadrupole couplings", "method": {"name": "r²SCAN", "program": "dft", "known_error": "In our tests on 74 crystals, none a known magnet or with a U, 83 quadrupole couplings lay typically 10% from the measured ones, but small ones can be far off, and in four salts with nearly degenerate d orbitals Fe's Mössbauer splittings were mostly 1.6 to 3 times too large."}, "notes": ["The gradients are for atoms at rest. Vzz is the tensor's principal value of largest size. A coupling is the size of eQVzz/h, for the isotope's tabulated quadrupole moment Q (Stone, IAEA, INDC(NDS)-0833, 2021). A site's number counts its element's sites in the structure's order.", "Spin–orbit coupling is left out, which can move the gradients at and beside Ce. In our tests it moved some heavy elements' by next to nothing, and Bi's in Bi₂Se₃ by over half.", "The gradients are those of the magnetic state, whose order, uneven filling of the orbitals or slight distortion can give a site a gradient or an asymmetry that the structure's symmetry forbids. Where it makes a site's atoms differ, the largest is given. An NQR line leaves out the hyperfine field of that order, which would split it.", "The remaining notes are on the crystal's structure and ground state.", "r²SCAN leaves the 4f electron of trivalent Ce at the Fermi level, which can make an insulator a metal. A partly filled 4f shell has several states in r²SCAN, and a calculation can end in one that is up to 0.1 eV per atom above the lowest. r²SCAN puts the magnetic metals Cr, Fe and Co too low in energy beside many of their compounds, so one that has been made can seem unstable, most of all where that element is among its competing phases.", "r²SCAN can give a metal moments that are too large, or that the real one lacks, and can choose the wrong order."], "caution": "Some of these results are doubtful; see the notes after them.", "values": {"sites": {"Ce1": {"Vzz_1e21_V_per_m2": null}, "Ce2": {"Vzz_1e21_V_per_m2": null}, "Ce3": {"Vzz_1e21_V_per_m2": null}, "Ce4": {"Vzz_1e21_V_per_m2": null}, "Co": {"Vzz_1e21_V_per_m2": 11.6, "asymmetry": 0.0, "isotope": "59Co", "quadrupole_coupling_size_MHz": 118, "highest_NQR_line_MHz": 25.3}, "Ga": {"Vzz_1e21_V_per_m2": -1.29, "asymmetry": 0.02, "Vzz_axis": "at right angles to c", "isotope": "69Ga", "quadrupole_coupling_size_MHz": 5.31, "highest_NQR_line_MHz": 2.66}}}, "structure": {"cell": {"a": 10.241, "c": 6.575}, "sites": [["Ce", "2a", 0, 0, 0], ["Ce", "2b", "1/3", "2/3", 0.1331], ["Ce", "6c", 0.1739, 0.8261, 0.7506], ["Ce", "6c", 0.4682, 0.5318, 0.5226], ["Co", "2b", "1/3", "2/3", 0.8129], ["Ga", "6c", 0.1665, 0.8335, 0.2554]], "relaxed_in": "r²SCAN", "starting_structure": "a calculated one from the Materials Project"}, "ground_state": {"method": "r²SCAN", "program": "dft", "energy_above_hull_meV_per_atom": 31, "magnetic_order": "ferromagnetic"}, "notes_on_the_results": {"notes": ["In 10²¹ V/m², Vzz comes out as +6.12 (asymmetry 0.00) at Ce1, +23.9 (asymmetry 0.00) at Ce2, −14.9 (asymmetry 0.23) at Ce3 and −8.27 (asymmetry 0.03) at Ce4. That isn't given as a value, since the f shell may be partly filled, and this calculation can't be relied on for which of its orbitals are filled.", "Among the atoms of Ga, Vzz lies along 6 different directions.", "By Löwdin's projections, Ga's p orbital along the axis of Vzz holds 0.78 electrons, and the two across it 0.76 each on average. These counts move charge from anions to cations, so they compare only between sites with like neighbours, and to about 0.03 electron. In our tests an imbalance of under 0.2 electron followed the gradient poorly.", "At Co, a coarser mesh of k-points may change the gradient by up to a quarter, or by 0.04 × 10²¹ V/m² where it is small."]}, "run_times": {"this_property": ["r²SCAN single point with electric field gradients, 2 runs (24 atoms, spin-polarised): 10 min (200 k-points) and 18 min (490 k-points) on 16 vCPUs (AMD EPYC).", "r²SCAN single point (24 atoms, 200 k-points, spin-polarised): 8.5 min on 16 vCPUs (AMD EPYC).", "Together these used 9.7 vCPU-hours."]}}